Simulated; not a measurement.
{"material": "amorphous SiO₂/largely crystalline HfO₂ with an oxide layer of 50% Lu and 50% Nb", "family": "dipole layers between amorphous silica and largely crystalline hafnia", "design": {"dopant": "Nb", "codopant": "Lu", "share": 50}, "added_cations_1e14_per_cm2": {"Lu": 3.63, "Nb": 3.63}, "method": "Learned potentials made this structure. NEP89 quenched the two films, and PET-MAD relaxed them, and then, with every mass set to 25 u, melted the middle of the stack at 5000 K, held it at 3200 K for 4.5 ps, cooled it to 1400 K in 9 ps and then to 100 K, and relaxed it. r²SCAN at 500 eV (PAW, Γ point, dipole correction) then relaxed it for up to 12 steps, towards 0.12 eV/Å. Atoms tagged 0 stayed where the potentials put them, and those tagged 2 moved as one body. The undoped stacks' and crystalline oxides' values were calculated beforehand in the DFT code, with the same PAW files. A threshold shift is the vacuum step of a blank, which is the same stack with a layer of HfO₂, less this stack's.", "check_against_measurements": "This method missed its check: for six elements, differences between mean shifts were 0.32 V off, where 0.25 was allowed and predicting no change gives 0.44. That supports a large change's direction, and not its size. The other quantities are unchecked. No measured shift was compared for Lu. No measured shift was compared for Nb.", "limits": "There is no silicon channel, gate metal or fixed charge, and the layer was put at the interface by hand. The potentials have no explicit long-range electrostatics. PET-MAD's energies favour large dipoles more than r²SCAN's do, so it probably exaggerates differences between layers. The slab's free faces can set its gap. The melt's height is fixed by an assumed volume for each oxide, which the added thickness mostly repeats.", "note": "This is one small glass. Its step scatters from glass to glass by 0.6 to 1.2 V, depending on the layer, so only the mean of many is a prediction. A state's shares are as the DFT code divides it among the atoms, and another division would give other shares.", "zero_of_the_shifts": "The blank only adds HfO₂ to HfO₂, which should shift nothing, yet its vacuum step lies 0.26 ± 0.05 V from that of the stack with no layer, for an unknown cause. So the zero of these shifts is unsure by about that much, and those from the blank were mostly more negative than the measured ones.", "threshold_shift_of_all_cells_V": {"mean": 0.104, "standard_error": 0.074, "cells": 128, "mean_from_the_stack_with_no_layer": 0.369}, "r2SCAN": {"vacuum_step_hafnia_less_silica_eV": 0.062, "slab_gap_eV": 3.071, "highest_filled_state_shares": {"Si": 0.04, "O": 0.91, "Hf": 0.0, "Nb": 0.01, "Lu": 0.04}, "lowest_empty_state_shares": {"Si": 0.0, "O": 0.35, "Hf": 0.08, "Nb": 0.57, "Lu": 0.01}, "threshold_shift_V": -0.459, "largest_force_left_eV_per_angstrom": 0.107, "dopants": {"Lu": {"effective_coordination_number": 5.29, "oxygen_bond_angstrom": 2.212, "share_of_its_oxygens_on_Si": 0.42, "share_of_its_oxygens_on_Hf": 0.63}, "Nb": {"effective_coordination_number": 4.97, "oxygen_bond_angstrom": 1.937, "share_of_its_oxygens_on_Si": 0.19, "share_of_its_oxygens_on_Hf": 0.81}}, "Si_O_Si_bridges": 39, "oxygens_on_one_Si": 17, "O_O_bonds": 0}, "structure_from_the_learned_potentials": {"cell_angstrom": [10.5, 10.5, 30.0], "elements": "Si O O Si Si Si Si O O Si Si O Si O O O O O O Si O O Si O O O O Si O Si O Si O O O O O O Si O O O Si O Si O Si Si O Si O Si Si O O Si O O O O O O O Si O Si O O O O O O O O O O Hf O O O O O O Hf Hf O Hf Hf Hf Hf O Hf O O Hf Hf Hf O O O O O O Hf Hf O O O O O O O Hf O O Hf O O O O O Hf O Hf O O O O O O O Hf O Hf O Hf Hf O O O Hf O Hf Hf O O O Nb Nb O Nb O O O O O O O O Lu O Lu Nb O O Lu Lu O", "tags": "111001111100101010001101100110101000101010111000011100101001101101110101111211211211111112111211211121221121112122111221211122121221121121112211111111111111111111111111", "positions_angstrom": [[9.382, 9.796, 13.216], [4.483, 4.336, 10.712], [8.663, 5.396, 12.787], [3.596, 3.694, 6.441], [5.059, 10.08, 8.261], [7.458, 4.944, 11.843], [3.818, 6.813, 13.88], [10.2, 10.291, 9.553], [6.105, 2.045, 14.657], [2.602, 7.228, 11.136], [6.963, 6.134, 8.028], [6.933, 4.547, 8.319], [0.75, 9.82, 10.711], [4.485, 0.013, 5.05], [6.16, 8.674, 11.318], [4.47, 0.942, 7.564], [1.959, 0.364, 10.815], [0.477, 1.61, 7.708], [4.698, 9.013, 7.113], [1.615, 8.083, 6.9], [1.287, 2.958, 13.735], [10.275, 5.821, 9.171], [4.222, 6.594, 6.394], [0.126, 4.028, 11.189], [4.021, 2.856, 12.861], [10.227, 4.294, 7.05], [6.672, 10.283, 8.427], [3.555, 0.529, 10.689], [4.278, 1.293, 17.65], [5.058, 1.201, 6.047], [2.174, 7.024, 18.033], [3.952, 9.093, 5.649], [10.424, 10.131, 12.042], [4.401, 7.62, 5.113], [2.312, 8.982, 5.69], [0.42, 6.954, 6.827], [0.393, 7.465, 15.931], [8.428, 6.353, 7.326], [4.406, 3.217, 9.492], [5.656, 6.439, 7.136], [1.513, 8.36, 10.632], [4.059, 3.789, 7.988], [2.879, 1.451, 16.765], [3.516, 2.013, 10.046], [7.268, 3.288, 9.242], [4.502, 2.638, 5.597], [7.608, 0.792, 7.528], [0.862, 3.185, 7.525], [8.03, 2.126, 8.4], [5.781, 7.319, 10.638], [7.292, 4.271, 15.333], [0.813, 4.874, 10.018], [9.959, 5.845, 7.566], [2.048, 3.235, 6.425], [6.379, 6.069, 11.525], [10.395, 0.1, 7.962], [6.665, 7.108, 9.28], [1.39, 3.783, 8.952], [3.802, 5.15, 5.792], [4.264, 9.975, 9.657], [4.108, 0.286, 12.205], [8.996, 0.065, 7.099], [3.131, 2.614, 15.651], [4.685, 4.151, 12.326], [0.916, 9.347, 7.7], [7.126, 3.19, 14.186], [5.885, 2.554, 9.576], [5.012, 7.886, 14.073], [6.688, 1.162, 6.212], [1.951, 5.812, 10.689], [2.917, 7.122, 7.308], [7.896, 3.951, 10.612], [3.917, 10.451, 20.889], [1.321, 3.5, 20.262], [0.154, 2.592, 16.12], [6.767, 0.277, 24.95], [4.21, 6.401, 17.394], [7.774, 7.643, 14.91], [8.697, 6.054, 23.31], [9.317, 2.593, 20.185], [0.287, 5.334, 14.251], [9.961, 4.013, 22.568], [8.498, 6.361, 18.708], [6.051, 1.183, 16.463], [10.156, 3.81, 13.054], [6.309, 3.043, 17.578], [0.298, 3.094, 18.521], [5.357, 6.589, 20.453], [0.164, 2.362, 21.592], [5.295, 5.854, 23.819], [9.188, 7.535, 21.171], [5.675, 2.214, 21.953], [6.483, 2.846, 20.13], [3.608, 9.445, 23.778], [4.481, 9.966, 19.12], [10.346, 5.966, 21.992], [7.634, 7.632, 22.603], [6.344, 0.398, 18.648], [4.383, 7.8, 19.119], [6.007, 10.01, 15.361], [6.68, 4.855, 24.793], [0.605, 6.051, 19.921], [0.4, 7.555, 23.073], [5.527, 9.896, 23.759], [0.656, 10.212, 18.999], [6.708, 8.126, 20.654], [7.441, 2.72, 22.86], [6.333, 6.021, 22.09], [5.958, 6.303, 16.436], [3.705, 7.387, 21.5], [2.019, 2.517, 22.694], [1.391, 8.49, 20.534], [2.772, 0.589, 22.522], [6.093, 7.924, 23.93], [6.388, 3.935, 12.756], [7.437, 4.935, 17.23], [3.634, 5.28, 20.064], [6.413, 0.309, 22.142], [4.653, 4.141, 22.796], [9.32, 9.916, 20.176], [3.541, 6.585, 24.321], [2.912, 4.011, 21.688], [2.608, 9.761, 18.367], [8.326, 8.318, 19.319], [8.576, 9.311, 23.221], [9.92, 0.845, 22.665], [4.392, 8.369, 16.683], [8.932, 2.441, 24.899], [9.031, 5.875, 16.342], [1.868, 5.68, 22.287], [4.488, 1.331, 23.346], [7.84, 1.987, 18.884], [9.836, 8.232, 13.51], [8.209, 0.97, 23.78], [9.916, 0.214, 14.47], [10.226, 9.38, 21.973], [8.334, 4.096, 23.994], [1.165, 0.688, 20.734], [4.041, 2.676, 20.603], [7.225, 8.565, 17.566], [2.491, 7.713, 23.077], [1.486, 9.644, 22.826], [4.771, 3.55, 18.892], [10.368, 6.461, 17.816], [0.865, 4.715, 17.447], [4.264, 5.402, 13.229], [8.546, 2.726, 13.576], [2.268, 6.989, 19.959], [6.334, 8.208, 15.976], [7.861, 10.093, 13.011], [9.605, 6.815, 14.705], [2.721, 7.389, 12.781], [10.212, 8.377, 18.437], [9.839, 1.18, 18.307], [8.784, 3.635, 18.007], [4.128, 7.219, 10.531], [1.839, 1.837, 17.949], [5.828, 5.389, 18.816], [3.689, 4.458, 17.434], [2.227, 8.776, 16.431], [8.013, 1.194, 16.688], [1.879, 4.335, 15.574], [9.869, 0.968, 16.188], [2.797, 0.227, 15.647], [3.117, 6.408, 15.349], [2.8, 1.533, 13.734], [5.843, 9.69, 13.025], [0.536, 10.138, 16.822]]}, "structure_after_r2SCAN": {"cell_angstrom": [10.5, 10.5, 30.0], "elements": "Si O O Si Si Si Si O O Si Si O Si O O O O O O Si O O Si O O O O Si O Si O Si O O O O O O Si O O O Si O Si O Si Si O Si O Si Si O O Si O O O O O O O Si O Si O O O O O O O O O O Hf O O O O O O Hf Hf O Hf Hf Hf Hf O Hf O O Hf Hf Hf O O O O O O Hf Hf O O O O O O O Hf O O Hf O O O O O Hf O Hf O O O O O O O Hf O Hf O Hf Hf O O O Hf O Hf Hf O O O Nb Nb O Nb O O O O O O O O Lu O Lu Nb O O Lu Lu O", "tags": "111001111100101010001101100110101000101010111000011100101001101101110101111211211211111112111211211121221121112122111221211122121221121121112211111111111111111111111111", "positions_angstrom": [[9.232, 9.338, 13.052], [4.258, 4.168, 10.676], [8.332, 5.068, 12.902], [3.596, 3.694, 6.441], [5.059, 10.08, 8.261], [7.16, 4.704, 11.87], [3.578, 6.667, 13.776], [10.276, 10.35, 9.573], [5.789, 1.447, 14.289], [2.537, 7.133, 11.011], [6.963, 6.134, 8.028], [6.933, 4.547, 8.319], [0.768, 9.7, 10.692], [4.485, 0.013, 5.05], [5.854, 8.52, 11.343], [4.47, 0.942, 7.564], [1.977, 0.218, 11.092], [0.477, 1.61, 7.708], [4.698, 9.013, 7.113], [1.615, 8.083, 6.9], [0.836, 2.307, 13.542], [10.226, 5.792, 9.172], [4.222, 6.594, 6.394], [-0.046, 3.916, 11.121], [3.478, 2.793, 12.838], [10.227, 4.294, 7.05], [6.672, 10.283, 8.427], [3.542, 0.445, 10.657], [3.875, 0.724, 17.438], [5.058, 1.201, 6.047], [1.752, 6.513, 17.843], [3.952, 9.093, 5.649], [10.421, 9.707, 12.03], [4.401, 7.62, 5.113], [2.312, 8.982, 5.69], [0.42, 6.954, 6.827], [-0.006, 6.955, 15.758], [8.428, 6.353, 7.326], [4.293, 3.103, 9.443], [5.656, 6.439, 7.136], [1.551, 8.295, 10.384], [4.059, 3.789, 7.988], [2.494, 0.93, 16.551], [3.383, 1.862, 9.898], [7.182, 3.246, 9.216], [4.502, 2.638, 5.597], [7.608, 0.792, 7.528], [0.862, 3.185, 7.525], [8.03, 2.126, 8.4], [5.649, 7.17, 10.609], [6.796, 3.669, 15.214], [0.71, 4.801, 10.03], [9.959, 5.845, 7.566], [2.048, 3.235, 6.425], [6.206, 5.898, 11.486], [10.395, 0.1, 7.962], [6.648, 7.057, 9.312], [1.39, 3.783, 8.952], [3.802, 5.15, 5.792], [4.193, 9.893, 9.603], [4.22, 0.31, 12.11], [8.996, 0.065, 7.099], [2.848, 2.092, 15.452], [4.33, 3.96, 12.285], [0.916, 9.347, 7.7], [6.75, 2.706, 13.965], [5.794, 2.493, 9.497], [4.812, 7.665, 14.036], [6.688, 1.162, 6.212], [1.81, 5.717, 10.759], [2.917, 7.122, 7.308], [7.748, 3.795, 10.651], [3.509, 9.89, 20.662], [0.87, 2.934, 20.123], [-0.226, 2.116, 15.947], [6.319, -0.337, 24.774], [3.843, 5.985, 17.206], [7.505, 7.281, 14.822], [8.249, 5.44, 23.134], [8.867, 2.021, 20.046], [0.041, 4.801, 14.156], [9.513, 3.399, 22.392], [8.068, 5.815, 18.464], [5.663, 0.836, 16.292], [9.875, 3.382, 12.905], [5.856, 2.605, 17.435], [-0.12, 2.582, 18.382], [4.902, 6.046, 20.293], [-0.278, 1.746, 21.436], [4.846, 5.24, 23.643], [8.75, 6.92, 21.004], [5.219, 1.609, 21.76], [6.018, 2.353, 19.962], [3.159, 8.831, 23.602], [4.064, 9.425, 18.862], [9.899, 5.348, 21.822], [7.185, 7.018, 22.427], [5.954, -0.039, 18.421], [3.909, 7.25, 18.985], [5.801, 9.62, 15.311], [6.231, 4.241, 24.617], [0.16, 5.473, 19.727], [-0.049, 6.941, 22.897], [5.079, 9.282, 23.583], [0.211, 9.615, 18.846], [6.284, 7.533, 20.496], [6.993, 2.106, 22.684], [5.868, 5.422, 21.907], [5.592, 5.869, 16.245], [3.248, 6.772, 21.336], [1.571, 1.903, 22.518], [0.968, 7.901, 20.348], [2.323, -0.025, 22.346], [5.644, 7.31, 23.754], [6.027, 3.647, 12.647], [7.018, 4.439, 17.075], [3.193, 4.686, 19.888], [5.964, -0.305, 21.966], [4.205, 3.527, 22.62], [8.89, 9.338, 20.029], [3.092, 5.971, 24.145], [2.466, 3.405, 21.528], [2.17, 9.271, 18.195], [7.913, 7.739, 19.183], [8.127, 8.697, 23.045], [9.472, 0.231, 22.489], [4.085, 8.034, 16.665], [8.484, 1.827, 24.723], [8.621, 5.311, 16.076], [1.42, 5.066, 22.111], [4.039, 0.717, 23.17], [7.408, 1.505, 18.736], [9.539, 7.744, 13.306], [7.761, 0.356, 23.604], [9.598, -0.314, 14.394], [9.78, 8.761, 21.821], [7.885, 3.482, 23.818], [0.745, 0.106, 20.567], [3.588, 2.112, 20.397], [6.825, 8.083, 17.497], [2.042, 7.099, 22.901], [1.038, 9.03, 22.65], [4.286, 3.078, 18.726], [9.94, 5.936, 17.569], [0.449, 4.2, 17.314], [4.047, 5.29, 13.103], [8.181, 2.357, 13.328], [1.818, 6.389, 19.763], [6.005, 7.786, 15.854], [7.784, 9.768, 12.664], [9.225, 6.307, 14.489], [2.614, 7.389, 12.641], [9.782, 7.813, 18.28], [9.458, 0.669, 18.155], [8.371, 3.146, 17.868], [4.022, 7.004, 10.349], [1.491, 1.453, 17.709], [5.376, 4.907, 18.624], [3.267, 4.052, 17.181], [1.821, 8.278, 16.24], [7.629, 0.823, 16.512], [1.505, 3.765, 15.508], [9.488, 0.493, 16.072], [2.361, -0.274, 15.419], [2.794, 6.257, 15.187], [2.518, 1.098, 13.494], [5.777, 9.613, 13.05], [0.134, 9.617, 16.71]]}, "run_times": ["melt and quench of 2 cells with the learned potential PET-MAD, 64 runs (168 atoms): 2,389 to 7,216 s each on 4 vCPUs (AMD EPYC, Intel Xeon).", "r²SCAN relaxation, 128 runs (168 atoms): 129 to 948 s each on 16 vCPUs (AMD EPYC, Intel Xeon).", "HSE06 single point, 4 runs (168 atoms): 418 to 875 s each on 16 vCPUs (AMD EPYC, Intel Xeon)."]}